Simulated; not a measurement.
{"formula": "C10H13N3O6", "space_group": "P1", "property": "band gap", "method": {"name": "HSE06, without phonons or spin–orbit coupling, but for the values that name the coupling", "program": "dft", "known_error": ""}, "notes": ["Coordinates of k are in the reciprocal axes of the conventional cell."], "structure": {"cell": {"a": 5.363, "b": 9.218, "c": 12.058, "alpha": 108.34, "beta": 99.7, "gamma": 98.58}, "sites": [["C", "1a", 0, 0, 0], ["C", "1a", -0.0067, 0.0083, 0.793], ["C", "1a", 0.1581, 0.1273, 0.6802], ["C", "1a", 0.164, 0.9276, 0.7419], ["C", "1a", 0.1873, 0.8872, 0.9945], ["C", "1a", 0.3465, 0.5188, 0.2911], ["C", "1a", 0.3629, 0.721, 0.2316], ["C", "1a", 0.5254, 0.6343, 0.18], ["C", "1a", 0.5951, 0.0265, 0.4644], ["C", "1a", 0.62, 0.5398, 0.9731], ["C", "1a", 0.6646, 0.5422, 0.6433], ["C", "1a", 0.6875, 0.6649, 0.0984], ["C", "1a", 0.6919, 0.3857, 0.9761], ["C", "1a", 0.694, 0.2115, 0.2794], ["C", "1a", 0.7093, 0.6228, 0.5708], ["C", "1a", 0.8021, 0.0311, 0.3973], ["C", "1a", 0.8094, 0.4334, 0.6816], ["C", "1a", 0.8429, 0.1072, 0.3215], ["C", "1a", 0.8355, 0.9803, 0.8775], ["C", "1a", 0.9159, 0.6272, 0.5036], ["H", "1a", 0.0364, 0.2444, 0.0577], ["H", "1a", 0.0737, 0.492, 0.5794], ["H", "1a", 0.1247, 0.6804, 0.3541], ["H", "1a", 0.1965, 0.2086, 0.6348], ["H", "1a", 0.22, 0.8239, 0.7511], ["H", "1a", 0.2402, 0.1809, 0.1478], ["H", "1a", 0.2988, 0.1868, 0.0185], ["H", "1a", 0.2203, 0.4565, 0.9547], ["H", "1a", 0.2756, 0.6185, 0.9209], ["H", "1a", 0.2979, 0.4378, 0.3355], ["H", "1a", 0.3055, 0.4457, 0.827], ["H", "1a", 0.3196, 0.8278, 0.2228], ["H", "1a", 0.3934, 0.9741, 0.6186], ["H", "1a", 0.4338, 0.1582, 0.387], ["H", "1a", 0.4942, 0.5532, 0.6801], ["H", "1a", 0.6215, 0.4222, 0.2061], ["H", "1a", 0.5763, 0.6952, 0.554], ["H", "1a", 0.6618, 0.7767, 0.0903], ["H", "1a", 0.7336, 0.584, 0.9192], ["H", "1a", 0.7014, 0.0595, 0.8901], ["H", "1a", 0.7224, 0.86, 0.8407], ["H", "1a", 0.8919, 0.6737, 0.1349], ["H", "1a", 0.8658, 0.9791, 0.0552], ["H", "1a", 0.8791, 0.2141, 0.7653], ["H", "1a", 0.9384, 0.9617, 0.4165], ["H", "1a", 1.0134, 0.0954, 0.285], ["O", "1a", 0.033, 0.424, 0.6588], ["O", "1a", 0.0972, 0.5498, 0.5147], ["O", "1a", 0.0991, 0.7496, 0.92], ["O", "1a", 0.4054, 0.9401, 0.064], ["O", "1a", 0.4112, 0.1018, 0.4519], ["O", "1a", 0.4736, 0.2243, 0.3053], ["O", "1a", 0.5124, 0.2685, 0.9481], ["O", "1a", 0.6015, 0.9499, 0.532], ["O", "1a", 0.7043, 0.3565, 0.7362], ["O", "1a", 0.7931, 0.2835, 0.2203], ["O", "1a", 0.9111, 0.7049, 0.4367], ["O", "1a", 0.9308, 0.3928, 0.0097], ["N", "1a", -0.0044, 0.1328, 0.7528], ["N", "1a", 0.1521, 0.1634, 0.0607], ["N", "1a", 0.2553, 0.647, 0.3001], ["N", "1a", 0.2629, 0.0043, 0.673], ["N", "1a", 0.3413, 0.5134, 0.9158], ["N", "1a", 0.5093, 0.5074, 0.2182]], "relaxed_in": "r²SCAN+rVV10", "starting_structure": "a measured one from the Crystallography Open Database"}, "values": {"band_gap_eV": 3.93, "gap_type": "direct", "valence_top_at": "zone-boundary point k = (−0.5, 0.5, 0.5)", "conduction_bottom_at": "zone-boundary point k = (−0.5, 0.5, 0.5)", "least_direct_gap_eV": 3.93, "band_gap_with_spin_orbit_eV": 3.93}, "ground_state": {"method": "r²SCAN+rVV10", "program": "dft", "energy_above_hull_meV_per_atom": 173, "band_gap_eV": 2.79, "magnetic_order": "none"}, "notes_on_the_results": {"notes": ["The conduction bands are as low at the zone-boundary point k = (0.5, −0.5, 0), to within 0.01 eV.", "Spin–orbit coupling doesn't change the gap in r²SCAN on this structure, and so is taken not to change HSE06's.", "The remaining notes are on the crystal's structure and ground state.", "Its volume ends 6% smaller than in the measured structure from which it began. The calculation leaves out thermal and zero-point expansion."]}, "run_times": {"this_property": ["HSE06 single point with band energies (64 atoms, 24 k-points, bands at 5 k-points): 65 s on 32 vCPUs (Intel Xeon).", "r²SCAN single point, 2 runs (64 atoms): 15 s (24 k-points) and 49 s (84 k-points) on 16 vCPUs.", "r²SCAN single point with band energies, 3 runs (64 atoms, 24 k-points): from 17 s (bands at 38 k-points) to 48 s (bands at 108 k-points) on 16 vCPUs, summing to 1.8 min.", "r²SCAN+SOC single point with band energies (64 atoms, 24 k-points, with a search for the band edges over many further k-points): 3.3 min on 16 vCPUs (Intel Xeon).", "Together these used 2.2 vCPU-hours.", "Of these, the runs added for a study of the band edges with spin–orbit coupling (methods run: r²SCAN, r²SCAN+SOC) used 98 vCPU-minutes.", "A calculation may also rest on runs that weren't added for it."]}}